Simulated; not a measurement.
{"formula": "Bi2GeS4", "space_group": "R-3m", "property": "core-level binding energy in X-ray photoemission", "of": {"line": "Ge 3d5/2"}, "method": {"name": "HSE06 without the valence electrons' spin–orbit coupling, with a core electron taken out of one atom in a supercell of 63 atoms, and the valence electrons relaxed (ΔSCF)", "program": "dft", "known_error": "In our tests without moments, this calculation in HSE06 put 15 measured lines of elements past Ti too low by 0.4 to 2.8 eV, so only differences between one element's crystals should be set against measurements."}, "notes": ["The hole leaves the supercell charged. The DFT code adds 0.12 eV for its periodic images, with the electrons' permittivity of 9.8 to 16.5 that it gives in r²SCAN.", "Counted from the valence band's top, an energy tells as much of that top as of the atom's charge, and a spectrum that is counted from the Fermi level would lie higher.", "The energies are the calculation's own, with no measured line to set their scale. In the supercell, the DFT code's search for a lower state of the electrons was off. Satellites, vibrations and surfaces are left out.", "The remaining notes are on the crystal's structure and ground state.", "The ground state's two gaps alone don't show whether spin–orbit coupling has inverted the bands.", "Without spin–orbit coupling, the gap in r²SCAN+rVV10 of a compound of Pb, Bi or Po can be far wider than the real one, as it is in PbTe and Bi₂Te₃.", "With spin–orbit coupling a gap in r²SCAN+rVV10 is usually too narrow, unless the bands are inverted, so it needn't be nearer the real one than the gap without."], "caution": "The crystal's structure or ground state is in some doubt; see the notes after the results.", "structure": {"cell": {"a": 3.959, "c": 37.547}, "sites": [["Bi", "6c", 0, 0, 0.4238], ["Ge", "3a", 0, 0, 0], ["S", "6c", 0, 0, 0.1294], ["S", "6c", 0, 0, 0.2936]], "relaxed_in": "r²SCAN+rVV10", "starting_structure": "a calculated one, made by putting other elements into a structure from the Materials Project or the Crystallography Open Database and relaxing it with the learned potential PET-OMat"}, "values": {"binding_energy_from_the_valence_band_top_eV": 29.19, "counted_from": "the valence band's top"}, "ground_state": {"method": "r²SCAN+rVV10", "program": "dft", "energy_above_hull_meV_per_atom": 68, "magnetic_order": "none"}, "notes_on_the_results": {"notes": ["The same calculation in plain r²SCAN gives 30.06 eV. Part of that difference is the core's own, and alike in all of the element's crystals.", "The remaining notes are on the crystal's structure and ground state.", "Another structure of this formula, one built by analogy with a form of PbBi₂S₄, in space group Pnma, lies 9 meV per atom below the crystal."]}, "run_times": {"this_property": ["HSE06 single point (7 atoms, 54 k-points): 13 s on 16 vCPUs (AMD EPYC).", "r²SCAN DFPT permittivity and Born charges with their ground state (7 atoms, 196 k-points, 1,323-point k-mesh for the density and further k-points of its own for the field's response): 32 s on 16 vCPUs (AMD EPYC).", "pydefect, image-charge correction: 2 s on 4 vCPUs (Intel Xeon).", "HSE06 ΔSCF core-level binding energy from a ground state and a spin-polarised core-hole run (63 atoms, 6 k-points): 31 min on 32 vCPUs (Intel Xeon).", "r²SCAN+rVV10 single point (7 atoms, 54 k-points): 6 s on 4 vCPUs (AMD EPYC).", "r²SCAN single point (7 atoms, 54 k-points): 3 s on 4 vCPUs (AMD EPYC).", "r²SCAN ΔSCF core-level binding energy from a ground state and a spin-polarised core-hole run (63 atoms, 6 k-points): 72 s on 16 vCPUs (AMD EPYC).", "Together these used 17 vCPU-hours."]}}